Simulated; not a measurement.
{"formula": "LaMnFeC2", "space_group": "I-4m2", "property": "orbital make-up of the electronic states", "method": {"name": "r²SCAN, with Löwdin's projections of the states", "program": "our DFT code", "known_error": "In our tests on 61 crystals, our DFT code and VASP agreed within 0.05 eV on a centre and 1 point on a share nine times in ten, but another choice of orbitals often changes a share by 10 to 60% of itself, and typically moves a centre by 0.1 eV, or by 0.3 for an early metal's d and 0.7 for a metal's p."}, "notes": ["Our DFT code projects the states on free atoms' orbitals, made orthogonal by Löwdin's method, and our own script averages over energy, so counts and shares are approximate.", "A shell's centre is the mean energy of the middle 80% of its filled states, over all its element's atoms, and its marks are the means around their 10% and 90% points. Its count includes its share of the bonds, so a formally empty shell has one too.", "Energies are from the Fermi level, and states are counted down to −12 eV, or −17 for La 5d and C 2p. A shell may have gaps between its marks, so its centre is a mean and needn't be a level. Weight in a distant band can pull a mark far out, and the centre too.", "Densities of states are of both spins, and are converged to about 5%, except beside narrow peaks and in dips. Those at the Fermi level are averaged over about 0.1 eV, so beside a steep edge they take in its tail.", "The rest of the states lies in shells that aren't named, such as most elements' outer s, or in no orbital, as between the atoms. Most metals' empty p shells aren't projected on, so their neighbours' counts and shares take in part of that weight.", "The d shell of La is wide enough to take in part of the neighbours' states, so its weight in the filled states and at the Fermi level can be too high.", "The f shell of La is empty in the free atom, so its count is mixed in from other states, and its weight in the filled states and at the Fermi level depends much on the projection.", "The remaining notes are on the crystal's structure and ground state.", "r²SCAN puts the magnetic metals Cr, Fe and Co too low in energy beside many of their compounds, so one that has been made can seem unstable, most of all where that element is among its competing phases.", "r²SCAN can give a metal moments that are too large, or that the real one lacks, and can choose the wrong order."], "values": {"filled_shells": {"La 5d": {"electrons_per_atom": 2.0, "centre_eV": null, "lower_mark_eV": null, "upper_mark_eV": -0.6}, "La 4f": {"electrons_per_atom": 0.2, "centre_eV": -2.09, "lower_mark_eV": -5.9, "upper_mark_eV": -0.3}, "Mn 3d": {"electrons_per_atom": 5.7, "centre_eV": -3.11, "lower_mark_eV": -6.0, "upper_mark_eV": -1.0}, "Fe 3d": {"electrons_per_atom": 6.7, "centre_eV": -2.77, "lower_mark_eV": -5.5, "upper_mark_eV": -0.8}, "C 2p": {"electrons_per_atom": 3.3, "centre_eV": -4.26, "lower_mark_eV": -5.9, "upper_mark_eV": -2.1}}, "states_at_the_fermi_level_per_eV_per_atom": 0.38, "mean_states_per_eV_per_atom_in_ranges_from_the_fermi_level": {"−1.5 to 0 eV": 0.59, "−0.3 to 0 eV": 0.32, "0 to 0.3 eV": 0.56, "0 to 1.5 eV": 0.77}, "shares_at_the_fermi_level_percent": {"Fe 3d": 30, "Mn 3d": 26, "La 5d": 21, "C 2p": 13, "La 4f": 5, "the rest": 5}, "states_at_the_fermi_level_per_eV_per_atom_of_its_element": {"La 5d": 0.4, "La 4f": 0.096, "Mn 3d": 0.51, "Fe 3d": 0.57, "C 2p": 0.12}}, "structure": {"cell": {"a": 3.391, "c": 10.97}, "sites": [["La", "2a", 0, 0, 0], ["Mn", "2c", 0, 0.5, 0.25], ["Fe", "2d", 0, 0.5, 0.75], ["C", "4e", 0, 0, 0.344]], "relaxed_in": "r²SCAN", "starting_structure": "a calculated one from the Alexandria database"}, "ground_state": {"method": "r²SCAN", "program": "our DFT code", "energy_above_hull_meV_per_atom": 101, "magnetic_order": "ferromagnetic"}, "notes_on_the_results": {"notes": ["Part of La 5d lies far down, among the s bands, which pull its lower mark down to −9.7 eV, and can pull its centre too, which comes out at −3.33 eV, so neither is given as a value.", "Within 1.5 eV of the Fermi level the density of states, per eV and atom and averaged over about 0.1 eV, is highest (1.04) at −1.40 eV. It stays above half of that from −2.38 to −0.63 eV, which reaches beyond those 1.5 eV. Within 1.5 eV of the Fermi level it is lowest (0.31) at −0.20 eV."]}, "run_times": {"this_property": ["Our DFT code, r²SCAN single point with density of states (5 atoms, 11×11×11 k-mesh, 20×20×20 k-mesh for the density of states, spin-polarised): 36 s on 16 vCPUs (AMD EPYC)."]}}